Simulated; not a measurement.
{"subject": "InAs with Be on 1.56% of the In sites (2.8×10²⁰ cm⁻³)", "series": ["Dopants on 1.56% of the In sites of InAs (2.8×10²⁰ cm⁻³)", "Be on In in InAs"], "host": {"name": "InAs", "space_group": "F-43m", "conventional_vectors_ang": {"a": [6.082, 0.0, 0.0], "b": [0.0, 6.082, 0.0], "c": [0.0, 0.0, 6.082]}, "about": "Its lattice was relaxed beforehand in our DFT code, with r²SCAN+rVV10.", "conduction_edge_at": "Γ", "valence_edge_at": "Γ"}, "cell": {"about": "One neutral dopant in a periodic cell with the undoped lattice, so the dopants form an ordered array, all of them substitutional, with no pairs, clusters or compensating defects. It doesn't show whether so much can be dissolved, or how much of it would be active in a real sample. In particular, one neutral dopant can't form a negative DX centre by taking another's electron.", "formula": "In63As64Be", "nearest_dopants_apart_ang": 17.2, "vectors_ang": [[0.0, 12.165, 12.165], [12.165, 0.0, 12.165], [12.165, 12.165, 0.0]]}, "structure": {"method": "r²SCAN in VASP 6.6.1 (our patched build), on a k-mesh of 3×3×3, through Γ, with our own optimiser. PBEsol first relaxed 6 starts with no symmetry in a cell of 64 atoms: the dopant on its site, with its neighbours moved out or in, with a bond broken in either of two ways, and shaken. r²SCAN then relaxed the lowest few there, each with the symmetry that it nearly had, and the best once more with no symmetry and a bond stretched. The lowest, and up to three others that might be lower at this concentration, were then relaxed in this cell. A form with less symmetry is taken only if it's lower by about 0.03 eV. In r²SCAN, a dopant whose valence differs from the replaced atom's began with a moment, and unless one is given lost it, or was lower without it. A hybrid's own relaxation, which wasn't run, might trap a carrier that this leaves free.", "site": "In site, beside 4 As", "point_group": "-43m", "keeps_the_site's_symmetry": true, "dopant's_move_ang": 0.0, "bonds_ang": ["As 2.333", "As 2.333", "As 2.333", "As 2.333"], "the_replaced_atom's_bonds_ang": ["As 2.634", "As 2.634", "As 2.634", "As 2.634"], "atoms_near_the_dopant_ang": ["Be 0.000 0.000 0.000", "As 1.347 -1.347 -1.347", "As -1.347 1.347 -1.347", "As -1.347 -1.347 1.347", "As 1.347 1.347 1.347", "In 2.969 2.969 0.033", "In -2.969 -2.969 0.033", "In 2.969 0.033 2.969", "In -0.033 -2.969 2.969", "In -2.969 0.033 -2.969", "In -0.033 2.969 -2.969", "In 0.033 2.969 2.969", "In -2.969 -0.033 2.969", "In -2.969 2.969 -0.033", "In 0.033 -2.969 -2.969", "In 2.969 -0.033 -2.969", "In 2.969 -2.969 -0.033"]}, "lattice_strain": {"method": "r²SCAN in VASP 6.6.1 (our patched build): the doped cell's stress, less the undoped cell's and corrected for the plane waves' cutoff and the forces left on its atoms, over the host's stiffness. This is the strain that would free the cell, to first order, averaged over the dopant's orientations. It includes the free carriers' own effect. The bands below are at the undoped lattice, and the gap's further change is the undoped host's under this strain, in r²SCAN.", "known_error": "Against measured lattices, for 17 dopants in Si, Ge, diamond, GaAs, GaSb and two oxides, the median error in the strain over the dopants' density was 0.25 Å³, or 9%, with every sign right, which passed our check. In those oxides, Nb's in SrTiO₃ was 1% too large, and Sn's in In₂O₃ 37% too small. It has no layered host.", "mean_linear_strain_percent": -0.252, "linear_strain_over_the_dopants'_density_ang3": -9.07, "gap's_further_change_eV": 0.042}, "bands": {"method": "Each method is a self-consistent run in VASP 6.6.1 (our patched build) on the structure above, with a Gaussian smearing of 0.08 eV and no spin–orbit coupling. Our own script unfolds its orbitals by projecting them on the host's Bloch states. A doped cell's band edge is where most of the weight of the host's edge state has gone, so the dopant's own states may lie in the gap beyond it. Where the dopant splits degenerate states, an edge or valley is the mean of those that fold onto one k-point of the cell. Changes are from the same cell with no dopant, and an edge's own shift is against the mean potential at the cores of the host's atoms beyond the dopant's neighbours. A share on an atom is that of the weight within all the atoms' spheres. Carriers count as free where over half of their orbital (or 35%, if that gives a whole number of them) lies on the host's few states nearest the edge, or nearly all on its nearest dozen, and the edge itself holds some. Two filled orbitals that share one such state evenly count as one. The plane waves reach 330 eV, with the PAW files As_GW, Be_GW and In_d_GW. The undoped host's Fermi surface for that many carriers comes from fine k-meshes of its primitive cell, in the same method, at 0 K, and gives the rigid bands' values. The unfolded band's shift and slope at 4 pairs of k-points then give the values with the dopant, and those with the same carriers in a uniform background in its place. Those points lie away from the array's Bragg planes, on HSE06's surface for the nearest of 0.5, 1, 2 or 3 carriers in the cell. An ordered array also slows an orbital just by mixing in the host's states that it folds nearby, as a random alloy wouldn't. So the slope is divided by that which the same mixture of up to 14 of the nearest would have in the rigid bands. The Fermi level and the edges keep the array's repulsion between those states, except among nearly level ones, whose mean is taken. The optical mass is ne²/ε₀ωp², with ωp unscreened, so a measured plasma edge lies lower by about √ε∞. It has no enhancement by phonons. None of these functionals has the carriers' dynamical screening, which narrows a real doped crystal's gap, and only the hybrid has part of their exchange. The absorption edge is the lowest vertical transition that the carriers don't block, whether or not it's allowed, with no excitons or band tails. The band that holds no carriers is taken to shift as its edge does. The array folds host states near the valence edge onto each other, and the dopant's self-consistent potential mixes them. The scattering potential is the root-mean-square matrix element between those that first become nearly level, about 0.17 eV from the edge and 0.45 Å⁻¹ apart, times the cell's volume. Where a second band is nearly level at the same wavevector, the mean includes the element with it too, which may be zero by symmetry. In the Born approximation the rate of scattering between them goes as its square. It isn't a mobility, and says nothing of scattering between other states. It's left out where the dopant mixes them strongly with further levels.", "known_error": "The masses missed our check against measured plasma energies: for 10 pairs of host and dopant, HSE06's median error was 32%, and the meta-GGAs' 19 to 34%. In HSE06, Mo in In₂O₃ got no mass, and counts as a miss. P in Ge was within 1%, Sn in In₂O₃ about 10% too light, C in GaAs 45% too heavy, and Nb in SrTiO₃ 65% too light. Two labs' masses for Al in ZnO themselves differ by a factor of 1.8. The rise of the absorption edge, or of the Fermi level over the valence edge, missed our check: for 10 donors in oxides and GaN, HSE06's was always above the measured one, by a median of 0.24 eV, or 82%, and the meta-GGAs' by 0.23 to 0.29 eV. It had the right order in 39 of the 41 pairs of one lab's samples that differ by over 0.05 eV. The gap's narrowing by carriers missed our check: for Si in β-Ga₂O₃ and Zn in GaAs, HSE06 gave only about 12% of that inferred from measurements, and the meta-GGAs about 5%. In our tests on F in ZnO and Al in Si, a cutoff of 620 eV with finer grids moved the meta-GGAs' change of gap, Fermi level and mass by at most 1%. For Al in 54 atoms of Si, a finer k-mesh moved HSE06's by 3%, 1% and under 1%. The array's shape matters. For 147 dopants in two shapes of cell, scaled to one concentration, r²SCAN's change of gap differed by a median of 0.012 eV (28% of it), and for one in ten by over 0.04 eV, or more than its own size. Between two shapes of cell, for 120 donors and acceptors in r²SCAN, the dopant's effect on the Fermi level differed by a median of 0.006 eV (2% of its depth), and for one in ten by over 0.04 eV (9%). Its effect on the mass differed by under 4% of the mass for nine in ten. ", "r²SCAN, a meta-GGA": {"k_mesh": "3×3×3, through Γ", "spin": "It was run without spin.", "outcome": "Each dopant gives 1 free hole to the host's valence band, or 2.8×10²⁰ cm⁻³.", "gap_change_eV": 0.019, "conduction_edge": {"shift_eV": 0.035, "weight_kept_percent": 100, "on_the_dopant_percent": 0.5}, "valence_edge": {"shift_eV": 0.016, "weight_kept_percent": 99, "on_the_dopant_percent": 0.2}, "free_holes": {"with_the_dopant": {"fermi_level_below_the_valence_edge_eV": 0.112, "fermi_level_below_the_conduction_edge_eV": 0.259, "absorption_edge's_rise_eV": 0.24, "optical_mass_in_electron_masses": 0.464, "unscreened_plasma_energy_eV": 0.909}, "undoped_in_a_uniform_background": {"gap_change_eV": 0.005, "fermi_level_below_the_valence_edge_eV": 0.115, "absorption_edge's_rise_eV": 0.23, "optical_mass_in_electron_masses": 0.457, "unscreened_plasma_energy_eV": 0.916}, "undoped_with_rigid_bands": {"fermi_level_below_the_valence_edge_eV": 0.115, "absorption_edge's_rise_eV": 0.225, "optical_mass_in_electron_masses": 0.455, "unscreened_plasma_energy_eV": 0.917, "states_at_the_fermi_level_per_eV_cm3": 3.7e+21}, "rigid_bands'_change_with_spin_orbit_coupling": {"fermi_level's_depth_eV": 0.083, "optical_mass_percent": 22}}, "band_at_the_fermi_surface": {"slope_over_the_undoped_band's": 0.98, "at_each_pair_of_k_points": [0.98, 0.98, 0.98, 0.98], "with_only_the_seven_nearest_put_down_to_the_array": 0.98, "with_the_array's_own_slowing": 0.98, "weight_kept_percent": 99, "on_the_dopant_percent": 0.2, "on_the_replaced_atom_when_undoped_percent": 0.4}, "scattering_potential_for_holes_eV_ang3": 16.0}, "TASK, a meta-GGA made for band gaps": {"k_mesh": "3×3×3, through Γ", "spin": "It was run without spin.", "outcome": "Each dopant gives 1 free hole to the host's valence band, or 2.8×10²⁰ cm⁻³.", "gap_change_eV": 0.016, "conduction_edge": {"shift_eV": 0.034, "weight_kept_percent": 100, "on_the_dopant_percent": 0.5}, "valence_edge": {"shift_eV": 0.019, "weight_kept_percent": 99, "on_the_dopant_percent": 0.2}, "free_holes": {"with_the_dopant": {"fermi_level_below_the_valence_edge_eV": 0.116, "fermi_level_below_the_conduction_edge_eV": 0.786, "absorption_edge's_rise_eV": 0.236, "optical_mass_in_electron_masses": 0.448, "unscreened_plasma_energy_eV": 0.925}, "undoped_in_a_uniform_background": {"gap_change_eV": 0.006, "fermi_level_below_the_valence_edge_eV": 0.119, "absorption_edge's_rise_eV": 0.229, "optical_mass_in_electron_masses": 0.441, "unscreened_plasma_energy_eV": 0.932}, "undoped_with_rigid_bands": {"fermi_level_below_the_valence_edge_eV": 0.119, "absorption_edge's_rise_eV": 0.224, "optical_mass_in_electron_masses": 0.44, "unscreened_plasma_energy_eV": 0.933, "states_at_the_fermi_level_per_eV_cm3": 3.6e+21}}, "band_at_the_fermi_surface": {"slope_over_the_undoped_band's": 0.98, "at_each_pair_of_k_points": [0.98, 0.98, 0.98, 0.98], "with_only_the_seven_nearest_put_down_to_the_array": 0.98, "with_the_array's_own_slowing": 0.98, "weight_kept_percent": 99, "on_the_dopant_percent": 0.2, "on_the_replaced_atom_when_undoped_percent": 0.4}, "scattering_potential_for_holes_eV_ang3": 18.0}, "LAK, a meta-GGA made for gaps and bonding": {"k_mesh": "3×3×3, through Γ", "spin": "It was run without spin.", "outcome": "Each dopant gives 1 free hole to the host's valence band, or 2.8×10²⁰ cm⁻³.", "gap_change_eV": 0.007, "conduction_edge": {"shift_eV": 0.028, "weight_kept_percent": 100, "on_the_dopant_percent": 0.5}, "valence_edge": {"shift_eV": 0.021, "weight_kept_percent": 99, "on_the_dopant_percent": 0.2}, "free_holes": {"with_the_dopant": {"fermi_level_below_the_valence_edge_eV": 0.108, "fermi_level_below_the_conduction_edge_eV": 0.704, "absorption_edge's_rise_eV": 0.214, "optical_mass_in_electron_masses": 0.478, "unscreened_plasma_energy_eV": 0.895}, "undoped_in_a_uniform_background": {"gap_change_eV": 0.002, "fermi_level_below_the_valence_edge_eV": 0.111, "absorption_edge's_rise_eV": 0.213, "optical_mass_in_electron_masses": 0.471, "unscreened_plasma_energy_eV": 0.901}, "undoped_with_rigid_bands": {"fermi_level_below_the_valence_edge_eV": 0.111, "absorption_edge's_rise_eV": 0.211, "optical_mass_in_electron_masses": 0.47, "unscreened_plasma_energy_eV": 0.902, "states_at_the_fermi_level_per_eV_cm3": 3.8e+21}}, "band_at_the_fermi_surface": {"slope_over_the_undoped_band's": 0.98, "at_each_pair_of_k_points": [0.98, 0.98, 0.98, 0.98], "with_only_the_seven_nearest_put_down_to_the_array": 0.98, "with_the_array's_own_slowing": 0.98, "weight_kept_percent": 99, "on_the_dopant_percent": 0.2, "on_the_replaced_atom_when_undoped_percent": 0.4}, "scattering_potential_for_holes_eV_ang3": 18.0}, "no_result": {"HSE06": "It wasn't run in this cell."}}, "run_times": ["PBEsol relaxation of a doped cell in VASP, 6 runs (64 atoms): 283 to 627 s each on 8 vCPUs (AMD EPYC, Intel Xeon).", "r²SCAN relaxation of a doped cell in VASP, 3 runs (64 to 128 atoms): 1,006 to 6,125 s each on 32 vCPUs (AMD EPYC).", "r²SCAN bands of the doped cell in VASP (128 atoms): 3,975 s on 32 vCPUs (AMD EPYC).", "r²SCAN bands of the undoped cell in VASP (128 atoms): 4,623 s on 32 vCPUs (AMD EPYC).", "r²SCAN bands of the undoped cell with carriers in a uniform background in VASP (128 atoms): 4,139 s on 32 vCPUs (AMD EPYC).", "TASK bands of the doped cell in VASP (128 atoms): 4,644 s on 32 vCPUs (AMD EPYC).", "TASK bands of the undoped cell in VASP (128 atoms): 3,340 s on 32 vCPUs (AMD EPYC).", "TASK bands of the undoped cell with carriers in a uniform background in VASP (128 atoms): 4,563 s on 32 vCPUs (AMD EPYC).", "LAK bands of the doped cell in VASP (128 atoms): 3,608 s on 32 vCPUs (AMD EPYC).", "LAK bands of the undoped cell in VASP (128 atoms): 2,325 s on 32 vCPUs (AMD EPYC).", "LAK bands of the undoped cell with carriers in a uniform background in VASP (128 atoms): 3,383 s on 32 vCPUs (AMD EPYC).", "r²SCAN stress of the doped cell in VASP (128 atoms): 3,635 s on 32 vCPUs (AMD EPYC).", "r²SCAN stress of the undoped cell in VASP (128 atoms): 3,291 s on 32 vCPUs (AMD EPYC)."]}